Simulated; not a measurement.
{"formula": "CdGaCrO4", "space_group": "Imma", "property": "magnetic ordering temperature, exchange couplings and magnons", "method": {"name": "r²SCAN+U (U = 1 eV on Cr) fit to collinear orders' energies, with a classical Monte Carlo", "program": "The DFT code and UppASD 6.0.2", "known_error": "On oxides and fluorides with a U it was mostly too low, and came within a quarter of the measured ordering temperature for 7 of 9 in our first test but only 1 of 11 in a second, where it gave 0.1 to 2 times the measured one, and it was far too high for a ferromagnetic iodide."}, "notes": ["The couplings are from the energies of collinear orders, with the relaxed crystal held. 15 runs were made, in cells of up to 28 atoms. The k-meshes have 30 to 64 points.", "The magnons are from linear spin-wave theory without anisotropy.", "The Curie–Weiss temperature is much rougher than an ordering temperature, and can have the wrong sign where couplings compete.", "A coupling's neighbours are the number of such pairs that an atom of its first site has, on average.", "With the same couplings, quantum spins S would have mean-field and Curie–Weiss temperatures (S + 1)/S times as large as these classical ones.", "With a U the couplings and magnons may still be too strong. Classical spins order too low, which can hide that in the temperature.", "The remaining notes are on the crystal's structure and ground state.", "In our tests on oxides, the gap in r²SCAN with a U missed measured ones by 0.5 eV on average, and was about as often too wide as too narrow.", "r²SCAN+U can choose the wrong magnetic order, or give one to a crystal that really has none."], "structure": {"cell": {"a": 6.067, "b": 6.119, "c": 8.627}, "sites": [["Cd", "4e", 0, 0.25, 0.6262], ["Ga", "4c", 0.25, 0.25, 0.25], ["Cr", "4a", 0, 0, 0], ["O", "8h", 0, 0.037, 0.2323], ["O", "8i", 0.2138, 0.25, 0.0193]], "relaxed_in": "r²SCAN+U (U = 1 eV on Cr)", "starting_structure": "a calculated one from the Alexandria database"}, "values": {"neel_temperature_K": 26, "mean_field_temperature_K": 47, "curie_weiss_temperature_K": 24, "model_keeps_the_order": true, "magnon_bandwidth_meV": 15, "fastest_magnon_speed_km_per_s": 1.6, "slowest_magnon_speed_km_per_s": 0.87, "mean_spins_with_what_they_induce_μB": {"Cr": 3.0}, "chief_couplings": [{"pair": "Cr–Cr", "distance_Å": 3.06, "neighbours": 2, "spins": "parallel", "J_meV": 4.91}, {"pair": "Cr–Cr", "distance_Å": 5.27, "neighbours": 4, "spins": "opposed", "J_meV": -0.36}, {"pair": "Cr–Cr", "distance_Å": 6.07, "neighbours": 2, "spins": "parallel", "J_meV": -0.11}, {"pair": "Cr–Cr", "distance_Å": 6.1, "neighbours": 4, "spins": "opposed", "J_meV": -0.32}, {"pair": "Cr–Cr", "distance_Å": 6.1, "neighbours": 4, "spins": "opposed", "J_meV": -0.06}, {"pair": "Cr–Cr", "distance_Å": 6.12, "neighbours": 2, "spins": "parallel", "J_meV": -0.26}, {"pair": "Cr–Cr", "distance_Å": 6.79, "neighbours": 4, "spins": "parallel", "J_meV": 0.04}]}, "ground_state": {"method": "r²SCAN+U", "program": "dft", "energy_above_hull_meV_per_atom": 0, "magnetic_order": "antiferromagnetic"}, "notes_on_the_results": {"notes": ["They are fitted to E = −Σ J e·e over pairs of unit vectors, so a positive J favours parallel spins. There are 7 couplings, out to 6.8 Å, which take in those of longer bonds. The fit misses the energies by 0.00 meV per spin, where those energies span 11 meV per spin.", "All of one atom's couplings add up to: Cr +12.2 meV. In such a sum each counts as positive where it favours this order. In the model, parallel spins lie 3.0 meV per spin above this order, with the structure held.", "In the model this order is stable against every small turn, so no spiral, canting or other order lies lower."]}, "run_times": {"this_property": ["r²SCAN+U single point, 5 runs (spin-polarised): from 16 s (14 atoms, 4×4×4 k-mesh) to 43 s (28 atoms, 36 k-points) on 4 vCPUs (Intel Xeon), summing to 2.1 min.", "r²SCAN+U single point, 10 runs (28 atoms, spin-polarised): from 7 s (30 k-points) to 16 s (32 k-points) on 16 vCPUs (Intel Xeon), summing to 1.9 min.", "UppASD, classical Heisenberg Monte Carlo temperature scan with the model's ground state and spin waves (4 spins and 44 couplings per cell, supercells of some thousands of spins): 24 s on 16 vCPUs (Intel Xeon).", "Together these used 46 vCPU-minutes."]}}